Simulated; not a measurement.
{"formula": "Ag5Au4Al", "space_group": "P-1", "property": "plasma frequency and Fermi velocity", "method": {"name": "r²SCAN", "program": "The DFT code and BoltzTraP2 26.3.1", "known_error": "In our tests on 28 metals, its plasma frequencies missed the measured ones by 13% in the median and were mostly too high, most of all in the magnets Fe and FeSn, at 1.7 and 2.6 times the measured."}, "notes": ["BoltzTraP2 interpolated the bands from 13573 irreducible k-points. The sums over the Fermi surface are at 300 K, without spin–orbit coupling. The plasma frequency is Drude's, unscreened. All electrons are taken to have one mean free path λ, which isn't calculated. Correlations that make electrons heavier are left out."], "values": {"plasma_frequency_eV": 7.06, "rms_fermi_velocity_1e5_m_per_s": 11.1, "resistivity_times_mean_free_path_1e-16_ohm_m2": 11.4, "lowest_plasma_frequency_eV": 6.53, "highest_plasma_frequency_eV": 7.7, "resistivity_times_mean_free_path_along_best_axis_1e-16_ohm_m2": 9.89, "resistivity_times_mean_free_path_along_worst_axis_1e-16_ohm_m2": 12.7}, "structure": {"cell": {"a": 4.925, "b": 5.814, "c": 6.467, "alpha": 76.34, "beta": 75.29, "gamma": 76.64}, "sites": [["Ag", "1a", 0, 0, 0], ["Ag", "2i", 0.2067, 0.2947, 0.6046], ["Ag", "2i", 0.3953, 0.0935, 0.2058], ["Au", "2i", 0.192, 0.7846, 0.6151], ["Au", "2i", 0.3886, 0.5993, 0.1925], ["Al", "1c", 0, 0.5, 0]], "relaxed_in": "r²SCAN", "starting_structure": "a calculated one from the Alexandria database"}, "ground_state": {"method": "r²SCAN", "program": "dft", "energy_above_hull_meV_per_atom": 33, "magnetic_order": "none"}, "notes_on_the_results": {"notes": ["The plasma frequency is 7.70 eV at 3° from the normal to the bc plane, 6.91 at 2° from c and 6.53 at 9° from the normal to the ac plane, with a root mean square of 7.06. On their own k-mesh, these sums have 0.26 states per eV and atom at the Fermi level.", "The resistivity times λ is 9.89 × 10⁻¹⁶ Ω m² at 3° from the normal to the bc plane, 11.9 at 5° from c and 12.7 at 10° from the normal to the ac plane, with a harmonic mean of 11.4."]}, "run_times": {"this_property": ["r²SCAN single point with band energies, 31 runs (10 atoms, 240 k-points): from 15 s (bands at 212 k-points) to 38 s (bands at 799 k-points) on 16 vCPUs (AMD EPYC), summing to 14 min.", "BoltzTraP2, band interpolation and Boltzmann transport, 3 runs (10 atoms, 6 bands): from 17 s (632 irreducible k-points) to 19 s (1,598 irreducible k-points) on 4 vCPUs (Intel Xeon), summing to 55 s.", "BoltzTraP2, band interpolation and Boltzmann transport, 2 runs (10 atoms, 6 bands): 2.3 min (4,591 irreducible k-points) and 9.7 min (13,573 irreducible k-points) on 32 vCPUs (AMD EPYC).", "Together these used 10 vCPU-hours."]}}